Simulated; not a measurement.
{"formula": "Mn3Cr3W2O16", "space_group": "P1", "property": "band gap", "method": {"name": "HSE06, without phonons or spin–orbit coupling, but for the values that name the coupling", "program": "dft", "known_error": "In our tests on 44 magnetic insulators of 3d metals, HSE06 missed the measured gap, mostly an edge of absorption, by 0.7 eV on average, and was usually too wide."}, "notes": ["The least direct gap is taken within one spin.", "HSE06's band edges were sought on its k-mesh, at points where the ground state's bands lie at or near their edges, and where its own levels pointed to a narrower gap. So a place that symmetry doesn't fix is usually taken from those bands, and is only rough.", "That is with the moments along c, and is only an estimate, since a magnet's band edges may be other states in the two methods.", "Coordinates of k are in the reciprocal axes of the conventional cell.", "The remaining notes are on the crystal's structure and ground state.", "r²SCAN+U can choose the wrong magnetic order, or give one to a crystal that really has none."], "caution": "The crystal's structure or ground state is in some doubt; see the notes after the results.", "structure": {"cell": {"a": 5.834, "b": 5.835, "c": 9.056, "alpha": 89.97, "beta": 91.02, "gamma": 119.3}, "sites": [["Mn", "1a", 0, 0, 0], ["Mn", "1a", 0.1641, 0.328, 0.5003], ["Mn", "1a", 0.6606, 0.8308, 0.4928], ["Cr", "1a", 0.4874, 0.9975, -0.0012], ["Cr", "1a", 0.6552, 0.3315, 0.4991], ["Cr", "1a", 0.9924, 0.5002, 0.9955], ["W", "1a", 0.1593, 0.821, 0.2776], ["W", "1a", 0.4894, 0.5019, 0.78], ["O", "1a", -0.0034, 0.51, 0.383], ["O", "1a", 0.0236, 1.0067, 0.3755], ["O", "1a", 0.15, 0.835, 0.8929], ["O", "1a", 0.1718, 0.3289, 0.885], ["O", "1a", 0.2983, 0.1203, 0.1232], ["O", "1a", 0.3028, 0.69, 0.1281], ["O", "1a", 0.308, 0.6072, 0.6344], ["O", "1a", 0.3414, 0.2031, 0.6205], ["O", "1a", 0.4814, -0.0065, 0.3777], ["O", "1a", 0.4793, 0.4995, 0.3961], ["O", "1a", 0.6428, 0.3299, 0.8785], ["O", "1a", 0.6497, 0.8168, 0.8812], ["O", "1a", 0.7666, 0.6348, 0.6318], ["O", "1a", 0.8337, 0.1575, 0.5906], ["O", "1a", 0.833, 0.1636, 0.0936], ["O", "1a", 0.8727, 0.6979, 0.1235]], "relaxed_in": "r²SCAN+U (U = 1.7 eV on Mn, 1 eV on Cr and 3 eV on W)", "starting_structure": "a calculated one from the Materials Project"}, "values": {"band_gap_eV": 1.92, "gap_type": "indirect", "valence_top_at": "zone-boundary point k = (−0.5, 0.5, 0.5)", "conduction_bottom_at": "zone-boundary point k = (0, 0.5, 0)", "least_direct_gap_eV": 1.97, "least_direct_gap_at": "near k = (0.51, −0.48, 0.17)", "band_gap_with_spin_orbit_eV": 1.91, "sizes_of_the_largest_moments_within_atomic_spheres_μB": {"Mn": 3.3, "Cr": 2.43}}, "ground_state": {"method": "r²SCAN+U", "program": "dft", "energy_above_hull_meV_per_atom": 100, "band_gap_eV": 0.77, "band_gap_with_spin_orbit_eV": 0.75, "magnetic_order": "ferromagnetic", "kind_of_order_is_decided_in_this_method": false}, "notes_on_the_results": {"notes": ["Both edges belong to the majority spin.", "The gap with spin–orbit coupling is HSE06's, less the 0.01 eV that the coupling takes from the gap in r²SCAN+U on this structure.", "The remaining notes are on the crystal's structure and ground state.", "The magnetic order is undecided, since the lowest states are too close to rank with confidence.", "The gap depends on the order: in r²SCAN+U and on the same k-points, another state, with opposed spins and no net moment, has a gap that is 0.37 eV wider."]}, "run_times": {"this_property": ["HSE06 single point with band energies (24 atoms, 32 k-points, bands at 8 k-points, spin-polarised): 97 s on 16 vCPUs (AMD EPYC)."]}}